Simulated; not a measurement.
{"formula": "MnPd9Sn2", "space_group": "P4/mmm", "property": "magnetic moments under pressure", "method": {"name": "r²SCAN, from cells of slightly less and more volume with the shape and atoms relaxed, at 0 K", "program": "dft", "known_error": "In our tests of r²SCAN on three strongly magnetic metals, the net moment's fall with pressure was within 12% of the measured one in two of them, but three times too small in YFe₂, and in 29 crystals whose d ln m/d ln V was 1 or more, another meta-GGA found no magnetic order in half, and typically differed by a factor of two in the rest."}, "notes": ["The values leave out spin–orbit coupling.", "The remaining notes are on the crystal's structure and ground state.", "r²SCAN can give a metal moments that are too large, or that the real one lacks, and can choose the wrong order."], "structure": {"cell": {"a": 3.983, "c": 11.834}, "sites": [["Mn", "1a", 0, 0, 0], ["Pd", "1c", 0.5, 0.5, 0], ["Pd", "2e", 0, 0.5, 0.5], ["Pd", "2h", 0.5, 0.5, 0.3316], ["Pd", "4i", 0, 0.5, 0.162], ["Sn", "2g", 0, 0, 0.3291]], "relaxed_in": "r²SCAN", "starting_structure": "a calculated one from the Alexandria database"}, "values": {"log_moment_slope_with_log_volume": 0.23, "hydrostatic_bulk_modulus_GPa": 164}, "ground_state": {"method": "r²SCAN", "program": "dft", "energy_above_hull_meV_per_atom": 14, "magnetic_order": "ferromagnetic"}, "notes_on_the_results": {"notes": ["With 2% less and more volume (steps of 0.02 in ln V), and the shape and atoms relaxed, in the same magnetic order, the pressure changes by +3.45 and −3.10 GPa, which is a bulk modulus of 164 GPa. Each 1% of volume changes a by 0.33% and c by 0.34%.", "The integral of the spin density's size, which is 0.45 μB per atom, changes by −0.49% when squeezed and by +0.43% when stretched, so d ln m/d ln V is 0.23. The net moment changes by −0.033 and +0.029 μB per formula unit."]}, "run_times": {"this_property": ["r²SCAN relaxation in a fixed cell, 7 runs (12 atoms, 486 k-points, spin-polarised): from 17 s (1 step) to 52 s (3 steps) on 16 vCPUs (Intel Xeon), summing to 3.7 min."]}}